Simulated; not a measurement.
{"formula": "SrZnIrO5", "space_group": "C2/c", "property": "lattice thermal conductivity", "of": {"temperature_K": 300}, "method": {"name": "harmonic phonons by finite displacements in r²SCAN", "program": "Our DFT code for the forces and phonopy 4.13 for the interpolation, with our own scripts for the force constants and sums", "known_error": "In our tests of r²SCAN, 11 of 136 crystals with a measured structure had an imaginary mode, and in 7 crystals whose lowest mode was at 20i to 73i cm⁻¹, VASP's lay within 9 cm⁻¹ of it."}, "notes": ["Wavevectors q are in the reciprocal axes of the conventional cell. After ≡ comes the shortest equivalent one.", "The values leave out spin–orbit coupling.", "The remaining notes are on the crystal's structure and ground state.", "With spin–orbit coupling a gap in r²SCAN is usually too narrow, so it needn't be nearer the real one than the gap without.", "The magnetic orders were compared without spin–orbit coupling, which is strong on Ir, and can change which is lowest.", "r²SCAN can choose the wrong magnetic order, or give one to a crystal that really has none."], "caution": "The crystal's structure or ground state is in some doubt; see the notes after the results.", "values": {"conductivity_W_per_m_K": null}, "structure": {"cell": {"a": 6.605, "b": 9.383, "c": 7.229, "beta": 111.18}, "sites": [["Sr", "4e", 0, 0.3392, 0.25], ["Zn", "4e", 0, 0.6876, 0.25], ["Ir", "4a", 0, 0, 0], ["O", "4e", 0, 0.069, 0.25], ["O", "8f", 0.1, 0.1883, 0.5923], ["O", "8f", 0.2021, 0.4419, 0.9364]], "relaxed_in": "r²SCAN", "starting_structure": "a calculated one from the Alexandria database"}, "ground_state": {"method": "r²SCAN", "program": "our DFT code", "energy_above_hull_meV_per_atom": 29, "magnetic_order": "antiferromagnetic"}, "notes_on_the_results": {"notes": ["No conductivity was calculated, since the Boltzmann equation needs every phonon to be real.", "There are imaginary modes at 1 of the 6 wavevectors that were calculated. The lowest calculated mode is 29i cm⁻¹ at the zone-boundary point q = (1, 0, 0) ≡ (0, 1, 0). It has 72% of its kinetic energy on Sr, 15% on O and 13% on Zn. Sr moves furthest. So the crystal would distort at 0 K, unless zero-point motion prevents it. Heat can make such a structure stable, which harmonic phonons can't show.", "The remaining notes are on the crystal's structure and ground state.", "The ground state's band edges weren't searched for again with spin–orbit coupling, so its gap with that may be too wide.", "Without a U, the gap in r²SCAN of a compound with moments on an open d shell can be several times too narrow."]}, "run_times": {"this_property": ["Our DFT code, r²SCAN single point, 122 runs (spin-polarised): from 35 s (32 atoms, 160 k-points) to 3.7 min (64 atoms, 80 k-points) on 16 vCPUs, summing to 3.3 h.", "Our DFT code, PBEsol+U single point, 6 runs (32 atoms, 24 k-points, spin-polarised): 21 to 28 s each on 4 vCPUs (AMD EPYC), summing to 2.4 min.", "Our DFT code, PBEsol+U single point, 2 runs (32 atoms, spin-polarised): 18 s (90 k-points) and 28 s (96 k-points) on 16 vCPUs (AMD EPYC).", "Our DFT code, PBEsol+U search for the lowest filling of the orbitals (32 atoms, 8 k-points, spin-polarised, light settings): 20 s on 4 vCPUs (AMD EPYC).", "Our DFT code, PBEsol+U relaxation (32 atoms, 48 k-points, spin-polarised, 6 steps): 26 s on 16 vCPUs (AMD EPYC).", "Our DFT code, PBEsol+U single point with band energies, 2 runs (32 atoms, 90 k-points, spin-polarised): 31 s (bands at 47 k-points) and 54 s (bands at 124 k-points) on 16 vCPUs (AMD EPYC).", "Our DFT code, PBEsol+U DFPT permittivity and Born charges with their ground state (32 atoms, 90 k-points, further k-points of its own for the field's response, spin-polarised): 7.5 min on 16 vCPUs (AMD EPYC).", "phonopy, phonon spectrum and thermal properties from given force constants (16 atoms): 4 s on 4 vCPUs (AMD EPYC).", "phonopy, phonon density of states from given force constants (16 atoms): 2 s on 4 vCPUs (AMD EPYC).", "Together these used 56 vCPU-hours."]}}